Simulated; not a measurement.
{"formula": "Li8N2Te", "space_group": "I4_1md", "property": "Seebeck coefficient against doping and temperature", "of": {"carriers": "electrons"}, "method": {"name": "Boltzmann equation at a constant relaxation time, on r²SCAN's bands with spin–orbit coupling", "program": "The DFT code and BoltzTraP2 26.3.1", "known_error": "In our only tests with gaps over 1 eV in r²SCAN, on three oxides and TiCoSb, whose gaps reach 2.2 eV, it fell short of all 14 measured coefficients, typically by a third."}, "notes": ["BoltzTraP2 interpolated the bands from 235 k-points that symmetry leaves distinct, and misses further points near the edges by about 2 meV.", "Each mass is that of one parabolic band with as many electrons and the same conductivity or Seebeck coefficient.", "The values without an axis are for grains of all orientations side by side.", "While one sign of carrier conducts, the coefficient depends on how the relaxation time changes with energy, and not on its length. The second set of values has scattering in proportion to the density of states, which in doped crystals missed measurements by more, nearly always falling short, and sometimes had the wrong sign.", "The highest power factor is sought among the dopings of 10¹⁷ to 10²¹ per cm³ that give the coefficient the carriers' own sign, and leave the Fermi level within 0.5 eV of the gap.", "Doping only moves the Fermi level in the static crystal's bands, which is crude at 10²¹ per cm³. Phonon drag and polarons are left out, and whether the crystal can be so doped or so heated isn't calculated.", "The remaining notes are on the crystal's structure and ground state.", "The gap in r²SCAN is typically 20 to 30% too narrow, by our tests."], "structure": {"cell": {"a": 7.167, "c": 10.191}, "sites": [["Li", "4a", 0, 0, 0], ["Li", "4a", 0, 0, 0.4178], ["Li", "8b", 0, 0.1542, 0.1845], ["Li", "16c", 0.1861, 0.2456, 0.5476], ["N", "8b", 0, 0.269, 0.3759], ["Te", "4a", 0, 0, 0.7296]], "relaxed_in": "r²SCAN", "starting_structure": "a calculated one from the Materials Project"}, "values": {"net_doping_per_cm3": [1e+18, 1e+19, 1e+20, 1e+21], "seebeck_coefficient_microvolt_per_K": {"300 K": [-595, -397, -206, -63], "600 K": [-682, -483, -288, -112], "900 K": [-728, -530, -333, -145]}, "seebeck_coefficient_with_scattering_by_density_of_states_microvolt_per_K": {"300 K": [-547, -350, -161, -21], "600 K": [-628, -429, -234, -59], "900 K": [-675, -477, -280, -95]}, "seebeck_coefficient_by_axis_microvolt_per_K": {"a": {"300 K": [-597, -399, -208, -59], "600 K": [-679, -481, -285, -105], "900 K": [-723, -525, -328, -138]}, "c": {"300 K": [-583, -386, -195, -89], "600 K": [-695, -497, -304, -147], "900 K": [-755, -557, -361, -177]}}, "conductivity_over_relaxation_time_1e18_per_ohm_m_s": {"300 K": [0.052, 0.52, 5.1, 41], "600 K": [0.044, 0.44, 4.3, 36], "900 K": [0.036, 0.36, 3.5, 30]}, "conductivity_over_relaxation_time_by_axis_1e18_per_ohm_m_s": {"a": {"300 K": [0.067, 0.67, 6.6, 54], "600 K": [0.057, 0.57, 5.6, 45], "900 K": [0.045, 0.45, 4.5, 37]}, "c": {"300 K": [0.023, 0.23, 2.1, 16], "600 K": [0.019, 0.19, 1.8, 17], "900 K": [0.017, 0.17, 1.7, 16]}}, "fermi_level_above_the_conduction_band_bottom_eV": {"300 K": [-0.12, -0.06, 0.01, 0.14], "600 K": [-0.29, -0.17, -0.05, 0.12], "900 K": [-0.49, -0.31, -0.13, 0.08]}, "conductivity_mass_in_electron_masses": {"300 K": [0.54, 0.54, 0.55, 0.68], "600 K": [0.64, 0.64, 0.65, 0.79], "900 K": [0.78, 0.78, 0.8, 0.94]}, "seebeck_mass_in_electron_masses": {"300 K": [2.2, 2.2, 2.2, 2.2], "600 K": [2.1, 2.1, 2.1, 2.1], "900 K": [2.1, 2.1, 2.0, 1.9]}, "highest_power_factor_over_relaxation_time_1e10_W_per_m_K2_s": {"300 K": 24, "600 K": 51, "900 K": 66}, "doping_at_that_power_factor_per_cm3": {"300 K": 2e+20, "600 K": 5e+20, "900 K": 7e+20}, "seebeck_coefficient_at_that_power_factor_microvolt_per_K": {"300 K": -146, "600 K": -166, "900 K": -178}, "gap_of_these_bands_eV": 2.93}, "ground_state": {"method": "r²SCAN", "program": "dft", "energy_above_hull_meV_per_atom": 0, "magnetic_order": "none"}, "notes_on_the_results": {"notes": ["The bands have a gap of 2.93 eV, against a gap of 2.97 eV without spin–orbit coupling.", "Within 0.3 eV of their bottom, the conduction bands have minima at the zone-boundary point k = (0.5, 0, 0.5) (4 valleys), at a point near k = (0, 0, 0.69) (2 valleys, 0.10 eV higher), at Γ (one valley, 0.17 eV higher), at a point near k = (0.39, 0.39, 0.69) (8 valleys, 0.19 eV higher) and further off at other points. Here k is in the reciprocal axes of the conventional cell. Valleys with a barrier of under 15 meV between them count as one."]}, "run_times": {"this_property": ["r²SCAN+SOC single point with band energies, 3 runs (22 atoms, 75 k-points): from 16 s (bands at 22 k-points) to 57 s (bands at 124 k-points) on 16 vCPUs (AMD EPYC), summing to 2.1 min.", "BoltzTraP2, band interpolation and Boltzmann transport (22 atoms, 28 bands, 235 irreducible k-points): 13 s on 4 vCPUs (AMD EPYC).", "BoltzTraP2, band interpolation and search for valleys (22 atoms, 28 bands, 235 irreducible k-points): 3 s on 4 vCPUs (AMD EPYC).", "Together these used 35 vCPU-minutes."]}}